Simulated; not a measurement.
{"formula": "HoAl3C3", "space_group": "P6_3/mmc", "property": "band gap under pressure", "method": {"name": "r²SCAN, from cells of slightly less and more volume with the shape and atoms relaxed, at 0 K", "program": "our DFT code", "known_error": "In our tests of r²SCAN on nine mostly stiff crystals without moments, the gap's dE/d ln V was on average 1.0 eV from the measured one and its dE/dP 7 meV per GPa, though a soft crystal's error per GPa can be many times that; none of those tests used our PAW files with 4f in the core."}, "notes": ["With 4f held in the core, the band edges are those of the other electrons, and the real crystal may have a 4f level between them.", "The remaining notes are on the crystal's structure and ground state.", "Ho is calculated as trivalent, with its 4f electrons held in the core, so their moment and levels are left out. Its PAW file is pslibrary's, regenerated with an added f projector that was set by agreement with VASP."], "caution": "The crystal's structure or ground state is in some doubt; see the notes after the results.", "structure": {"cell": {"a": 3.412, "c": 17.218}, "sites": [["Ho", "2a", 0, 0, 0], ["Al", "2c", "1/3", "2/3", 0.25], ["Al", "4f", "1/3", "2/3", 0.6337], ["C", "2d", "1/3", "2/3", 0.75], ["C", "4f", "1/3", "2/3", 0.0926]], "relaxed_in": "r²SCAN", "starting_structure": "a calculated one from the Materials Project"}, "values": {"gap_slope_with_pressure_meV_per_GPa": -10.4, "gap_slope_with_log_volume_eV": 1.77, "least_direct_gap_slope_with_log_volume_eV": 1.93, "hydrostatic_bulk_modulus_GPa": 170}, "ground_state": {"method": "r²SCAN", "program": "our DFT code", "energy_above_hull_meV_per_atom": 0, "band_gap_eV": 0.19, "magnetic_order_without_4f_moments": "none"}, "notes_on_the_results": {"notes": ["With 1% less and more volume (steps of 0.01 in ln V), and the shape and atoms relaxed, the pressure changes by +1.74 and −1.67 GPa, which is a bulk modulus of 170 GPa. Each 1% of volume changes a by 0.32% and c by 0.37%.", "The r²SCAN gap changes by −18 meV when squeezed and by +17 meV when stretched, so dE/d ln V is 1.77 eV and dE/dP is −10.4 meV per GPa.", "The least direct gap changes by −20 meV when squeezed and by +19 meV when stretched, so its dE/d ln V is 1.93 eV and its dE/dP is −11.3 meV per GPa.", "The remaining notes are on the crystal's structure and ground state.", "In r²SCAN, a gap as narrow as this crystal's is often half the real one, or less."]}, "run_times": {"this_property": ["Our DFT code, r²SCAN relaxation in a fixed cell, 5 runs (14 atoms, 363 k-points): from 5 s (3 steps) to 8 s (1 step) on 16 vCPUs (AMD EPYC), summing to 35 s.", "Our DFT code, r²SCAN single point with band energies, 2 runs (14 atoms, 162 k-points, bands at 97 k-points): 4 to 8 s each on 16 vCPUs (AMD EPYC).", "Together these used 13 vCPU-minutes."]}}